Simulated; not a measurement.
{"material": "Hf0.5Zr0.5O2 with Ga on 6.25% of the cation sites, Sc on 6.25% of the cation sites and compensating vacancies on 3.12% of the O sites, stress-free", "wanted": "its permittivity, stiffness and piezoelectric constants", "series": ["Hf0.5Zr0.5O2 with 2 X on cation sites, 2 Sc on cation sites and 2 anion vacancies, in a cell of 32 formula units, stress-free: the element X changes", "Hf0.5Zr0.5O2 with n Ga on cation sites, n Sc on cation sites and n anion vacancies, in a cell of 32 formula units, stress-free: the number n changes", "Fluorite oxides with 2 Ga on cation sites, 2 Sc on cation sites and 2 anion vacancies, in a cell of 32 formula units, stress-free: the host changes"], "method": "Plane-wave PAW DFT in our DFT code, at 0 K, in a neutral periodic cell of 32 formula units, Hf14Zr14Ga2Sc2O62, with a smooth cutoff centred at 570 eV (510 in HSE06). Structures were searched with the learned potential PET-MAD, and relaxed on the forces of r²SCAN+rVV10. The cations are in one fixed quasi-random arrangement. Vacancies and guest anions are on the lowest sites that a search of each stress-free phase found. The search for the tetragonal phase leans against forms in which Hf and Zr lose their eighth bond, so such a form can lie lower. The cell's edges are relaxed and its angles held, but for the monoclinic one. Values in r²SCAN, PBEsol, LDA and HSE06 are each relaxed again in that functional, on its own lattice. Gaps are between the last filled and the first empty level on four k-points that include Γ, after a search for lower electronic states. Optical permittivities and Born charges are by perturbation theory, on k-points that our DFT code refines. The ions' harmonic response, the stiffness and the Berry phases are by finite differences on the k-point (¼, ¼, ¼), and in HSE06 on those four points.", "definitions": "Permittivities are relative and at fixed strain, stiffnesses are at fixed field, and piezoelectric constants are the proper ones. All are those of one domain, with no part from moving walls, hopping defects or a change of phase. Axes 1, 2 and 3 are x, y and z, which lie along or near each cell's a, b and c. In the polar phase a is the long axis, and c points along the polarisation as counted from the fluorite structure. The tetragonal phase has a cell like the fluorite's, and its fourfold axis is that of its largest shift, which is usually a. d33f is along c, with the plane across it clamped. A mean is a third of the trace. The effective polar frequency is that at which one vibration with all the Born charges' strength would give the ions' part of the permittivity. The shifts are means along axis 3, for a field or a strain along it, and linearity is tested only there. Coordinations are Hoppe's effective ones.", "known_errors": ["Mean errors of r²SCAN+rVV10 against measurements at room temperature, with marks that were set beforehand: monoclinic and polar fluorites' static permittivity, 17% on 4 values (mark 25%); bulk yttria-stabilised zirconia's static permittivity, 21% on 4 values (mark 20%) and 44% on 1 change with doping, which misses; doped tetragonal and cubic films' static permittivity, 41% on 6 values (mark 25%), which misses; yttria-stabilised zirconia's optical permittivity, 9% on 1 value (mark 10%).", "For HfO2 and its alloys alone, the sizes were off by these amounts: static permittivity −31 to +145% (8 values).", "For ZrO2 and its alloys alone, the sizes were off by these amounts: static permittivity −11 to +27% (6 values); optical permittivity +9% (1 value).", "Laboratories differ by up to about half on these permittivities. Stiffnesses, piezoelectric constants, strained films and uncompensated vacancies weren't checked against measurements.", "Against denser k-meshes, in one or two doped cells, the semilocal permittivities, stiffnesses and e33 moved by 0.2% at most, and the shears' e by under 2%, but the one k-point splits tetragonal HfO2's two equal principal values by up to 6%.", "In 16 polar cells VASP, along our DFT code's patterns of shifts, differed on average by 2.9% in the ions' part of ε33, 3.7% in e33 and 0.6% in C33.", "In 3 doped hafnias, the standard deviation between two or three quasi-random arrangements was 0 to 2% in the monoclinic phase's mean static permittivity, 1 to 5% in the polar one's, 18 to 39% in the tetragonal one's and 7 to 43% in e33.", "In 5 doped zirconias, the standard deviation between two or three quasi-random arrangements was 0 to 1% in the monoclinic phase's mean static permittivity, 1 to 10% in the polar one's, 2 to 7% in the tetragonal one's and 3 to 32% in e33."], "doubts": ["Some of these results are doubtful; see the notes after them."], "phases": {"polar orthorhombic (Pca2₁)": {"mean_static_permittivity": {"r²SCAN+rVV10": 24.0, "r²SCAN": 24.4, "PBEsol": 25.5, "LDA": 25.2, "HSE06": 23.9}, "static_permittivity_11_22_33": {"r²SCAN+rVV10": [19.9, 23.8, 28.2], "r²SCAN": [20.3, 24.7, 28.3], "PBEsol": [21.2, 25.5, 29.8], "LDA": [20.5, 24.4, 30.8], "HSE06": [19.8, 24.0, 27.8]}, "mean_optical_permittivity": {"r²SCAN+rVV10": 4.77, "r²SCAN": 4.75, "PBEsol": 5.2, "LDA": 5.21, "HSE06": 4.43}, "e33_C_per_m2": {"r²SCAN+rVV10": -1.74, "r²SCAN": -1.49, "PBEsol": -1.68, "LDA": -2.25, "HSE06": -1.42}, "e31_C_per_m2": {"r²SCAN+rVV10": -2.03, "r²SCAN": -1.9, "PBEsol": -1.88, "LDA": -2.4, "HSE06": -1.83}, "e32_C_per_m2": {"r²SCAN+rVV10": -1.73, "r²SCAN": -1.56, "PBEsol": -1.72, "LDA": -2.21, "HSE06": -1.53}, "e15_C_per_m2": {"r²SCAN+rVV10": -0.23, "r²SCAN": -0.24, "PBEsol": -0.22, "LDA": -0.23, "HSE06": -0.24}, "e24_C_per_m2": {"r²SCAN+rVV10": 0.5, "r²SCAN": 0.55, "PBEsol": 0.56, "LDA": 0.47, "HSE06": 0.5}, "d33_pm_per_V": {"r²SCAN+rVV10": -2.9, "r²SCAN": -2.3, "PBEsol": -2.9, "LDA": -4.2, "HSE06": -2.2}, "d31_pm_per_V": {"r²SCAN+rVV10": -4.7, "r²SCAN": -4.7, "PBEsol": -4.2, "LDA": -5.8, "HSE06": -4.6}, "d32_pm_per_V": {"r²SCAN+rVV10": -2.2, "r²SCAN": -1.9, "PBEsol": -2.5, "LDA": -3.3, "HSE06": -1.9}, "d15_pm_per_V": {"r²SCAN+rVV10": -3.6, "r²SCAN": -4.1, "PBEsol": -3.6, "LDA": -3.9, "HSE06": -4.1}, "d24_pm_per_V": {"r²SCAN+rVV10": 7.0, "r²SCAN": 7.6, "PBEsol": 8.4, "LDA": 6.5, "HSE06": 6.8}, "d33f_pm_per_V": {"r²SCAN+rVV10": -4.84, "r²SCAN": -4.13, "PBEsol": -4.9, "LDA": -6.73, "HSE06": -3.92}, "C11_C22_C33_GPa": {"r²SCAN+rVV10": [316, 369, 368], "r²SCAN": [305, 369, 368], "PBEsol": [307, 353, 353], "LDA": [316, 362, 361], "HSE06": [302, 376, 375]}, "C23_C13_C12_GPa": {"r²SCAN+rVV10": [126, 95, 121], "r²SCAN": [127, 92, 118], "PBEsol": [123, 96, 119], "LDA": [121, 95, 118], "HSE06": [127, 88, 117]}, "C44_C55_C66_GPa": {"r²SCAN+rVV10": [72, 63, 96], "r²SCAN": [72, 57, 92], "PBEsol": [66, 59, 91], "LDA": [68, 66, 97], "HSE06": [74, 55, 92]}, "Hill_bulk_and_shear_moduli_GPa": {"r²SCAN+rVV10": [192, 90], "r²SCAN": [189, 87], "PBEsol": [187, 85], "LDA": [188, 89], "HSE06": [189, 88]}, "gap_eV": {"r²SCAN+rVV10": 4.2, "r²SCAN": 4.25, "PBEsol": 3.71, "LDA": 3.67, "HSE06": 5.4}, "lattice_constants_A": {"r²SCAN+rVV10": [5.242, 5.036, 5.063], "r²SCAN": [5.262, 5.047, 5.077], "PBEsol": [5.234, 5.032, 5.057], "LDA": [5.182, 4.993, 5.014], "HSE06": [5.255, 5.043, 5.072]}, "what_explains_them_in_r²SCAN+rVV10": {"volume_per_cation_site_A3": 33.41, "density_g_per_cm3": 7.761, "by_element": {"Ga": {"coordination": 4.9, "bond_A": 1.963, "bader_charge_e": 2.0, "mean_born_charge_e": 3.48, "shift_against_O_pm_per_MV_per_cm": 1.06, "shift_against_O_pm_per_percent_of_strain": -1.8}, "Hf": {"coordination": 6.5, "bond_A": 2.12, "bader_charge_e": 2.72, "mean_born_charge_e": 5.17, "shift_against_O_pm_per_MV_per_cm": 1.06, "shift_against_O_pm_per_percent_of_strain": -1.04}, "Zr": {"coordination": 6.5, "bond_A": 2.133, "bader_charge_e": 2.68, "mean_born_charge_e": 5.26, "shift_against_O_pm_per_MV_per_cm": 0.95, "shift_against_O_pm_per_percent_of_strain": -1.22}, "Sc": {"coordination": 5.7, "bond_A": 2.096, "bader_charge_e": 2.11, "mean_born_charge_e": 3.94, "shift_against_O_pm_per_MV_per_cm": 1.31, "shift_against_O_pm_per_percent_of_strain": -1.43}, "O": {"coordination": 3.3, "bond_A": 2.115, "bader_charge_e": -1.35, "mean_born_charge_e": -2.6}}, "largest_shear_stress_that_the_held_shape_leaves_GPa": 1.5, "anions'_mean_polar_shift_A": 0.205, "vacancies'_and_guest_anions'_sites": [{"what": "anion vacancy", "bonded_sites": ["Ga", "Zr", "Zr"], "nearest_dopant_A": 2.1, "nearest_vacancy_A": 2.7}, {"what": "anion vacancy", "bonded_sites": ["Sc", "Zr", "Zr"], "nearest_dopant_A": 2.2, "nearest_vacancy_A": 2.7}], "effective_polar_frequency_per_cm": 293, "ions'_part_of_the_permittivity_33": {"linear": 23.4, "between fields of ±1 MV/cm": 23.5}, "with_the_ions_clamped": {"e33_C_per_m2": 0.47, "C33_GPa": 432}, "ions'_part_of_e33_C_per_m2": {"linear": -2.21, "between strains of ±0.5%": -2.21}}}, "tetragonal (P4₂/nmc)": {"mean_static_permittivity": {"r²SCAN+rVV10": 30.1, "r²SCAN": 31.9, "PBEsol": 32.4, "LDA": 30.0, "HSE06": 30.3}, "static_permittivity's_principal_values": {"r²SCAN+rVV10": [26.1, 30.8, 33.4], "r²SCAN": [26.4, 33.3, 36.1], "PBEsol": [27.9, 32.9, 36.5], "LDA": [27.3, 30.6, 32.2], "HSE06": [25.6, 31.7, 33.6]}, "mean_optical_permittivity": {"r²SCAN+rVV10": 4.85, "r²SCAN": 4.83, "PBEsol": 5.28, "LDA": 5.28, "HSE06": 4.51}, "Hill_bulk_and_shear_moduli_GPa": {"r²SCAN+rVV10": [215, 65]}, "gap_eV": {"r²SCAN+rVV10": 4.46, "r²SCAN": 4.47, "PBEsol": 3.96, "LDA": 3.98, "HSE06": 5.67}, "lattice_constants_A": {"r²SCAN+rVV10": [5.066, 5.083, 5.08], "r²SCAN": [5.074, 5.098, 5.097], "PBEsol": [5.059, 5.076, 5.073], "LDA": [5.019, 5.03, 5.026], "HSE06": [5.068, 5.086, 5.088]}, "share_of_Hf_and_Zr_with_eight_bonds_of_those_that_vacancies_allow": {"r²SCAN+rVV10": 0.86, "r²SCAN": 0.86, "PBEsol": 0.86, "LDA": 0.95, "HSE06": 0.86}, "what_explains_them_in_r²SCAN+rVV10": {"volume_per_cation_site_A3": 32.7, "density_g_per_cm3": 7.931, "by_element": {"Ga": {"coordination": 4.1, "bond_A": 1.893, "bader_charge_e": 1.98, "mean_born_charge_e": 3.26, "shift_against_O_pm_per_MV_per_cm": 0.55}, "Hf": {"coordination": 6.9, "bond_A": 2.143, "bader_charge_e": 2.73, "mean_born_charge_e": 5.25, "shift_against_O_pm_per_MV_per_cm": 1.02}, "Zr": {"coordination": 6.7, "bond_A": 2.151, "bader_charge_e": 2.69, "mean_born_charge_e": 5.31, "shift_against_O_pm_per_MV_per_cm": 0.89}, "Sc": {"coordination": 6.7, "bond_A": 2.162, "bader_charge_e": 2.13, "mean_born_charge_e": 3.96, "shift_against_O_pm_per_MV_per_cm": 0.64}, "O": {"coordination": 3.4, "bond_A": 2.133, "bader_charge_e": -1.36, "mean_born_charge_e": -2.62}}, "largest_shear_stress_that_the_held_shape_leaves_GPa": 0.7, "anions'_mean_tetragonal_shift_along_a_b_c_A": [0.13, 0.14, 0.15], "vacancies'_and_guest_anions'_sites": [{"what": "anion vacancy", "bonded_sites": ["Ga", "Hf", "Hf", "Sc"], "nearest_dopant_A": 2.1, "nearest_vacancy_A": 6.0}, {"what": "anion vacancy", "bonded_sites": ["Ga", "Hf", "Hf", "Zr"], "nearest_dopant_A": 2.4, "nearest_vacancy_A": 6.0}], "effective_polar_frequency_per_cm": 256, "ions'_part_of_the_permittivity_33": {"linear": 23.6, "between fields of ±1 MV/cm": 23.7}}}, "monoclinic (P2₁/c)": {"mean_static_permittivity": {"r²SCAN+rVV10": 18.3, "r²SCAN": 18.7, "PBEsol": 19.3, "LDA": 18.3, "HSE06": 18.1}, "static_permittivity's_principal_values": {"r²SCAN+rVV10": [15.6, 18.7, 20.6], "r²SCAN": [16.0, 19.1, 21.0], "PBEsol": [16.4, 19.6, 21.8], "LDA": [15.6, 18.6, 20.7], "HSE06": [15.7, 18.4, 20.2]}, "mean_optical_permittivity": {"r²SCAN+rVV10": 4.64, "r²SCAN": 4.61, "PBEsol": 5.03, "LDA": 5.05, "HSE06": 4.3}, "Hill_bulk_and_shear_moduli_GPa": {"r²SCAN+rVV10": [172, 91]}, "gap_eV": {"r²SCAN+rVV10": 4.17, "r²SCAN": 4.2, "PBEsol": 3.66, "LDA": 3.64, "HSE06": 5.32}, "lattice_constants_A": {"r²SCAN+rVV10": [5.264, 5.095, 5.175], "r²SCAN": [5.299, 5.118, 5.174], "PBEsol": [5.271, 5.097, 5.166], "LDA": [5.212, 5.05, 5.133], "HSE06": [5.303, 5.124, 5.157]}, "what_explains_them_in_r²SCAN+rVV10": {"angles_deg": [90.0, 90.0, 98.8], "volume_per_cation_site_A3": 34.29, "density_g_per_cm3": 7.563, "by_element": {"Ga": {"coordination": 5.2, "bond_A": 1.979, "bader_charge_e": 2.01, "mean_born_charge_e": 3.53, "shift_against_O_pm_per_MV_per_cm": 0.68}, "Hf": {"coordination": 6.5, "bond_A": 2.117, "bader_charge_e": 2.71, "mean_born_charge_e": 5.13, "shift_against_O_pm_per_MV_per_cm": 0.52}, "Zr": {"coordination": 6.6, "bond_A": 2.134, "bader_charge_e": 2.68, "mean_born_charge_e": 5.19, "shift_against_O_pm_per_MV_per_cm": 0.54}, "Sc": {"coordination": 5.7, "bond_A": 2.101, "bader_charge_e": 2.1, "mean_born_charge_e": 3.96, "shift_against_O_pm_per_MV_per_cm": 0.5}, "O": {"coordination": 3.4, "bond_A": 2.115, "bader_charge_e": -1.35, "mean_born_charge_e": -2.57}}, "largest_shear_stress_that_the_held_shape_leaves_GPa": 1.4, "vacancies'_and_guest_anions'_sites": [{"what": "anion vacancy", "bonded_sites": ["Ga", "Hf", "Zr"], "nearest_dopant_A": 2.1, "nearest_vacancy_A": 2.9}, {"what": "anion vacancy", "bonded_sites": ["Ga", "Hf", "Hf", "Sc"], "nearest_dopant_A": 2.1, "nearest_vacancy_A": 2.9}], "effective_polar_frequency_per_cm": 344, "ions'_part_of_the_permittivity_33": {"linear": 13.9, "between fields of ±1 MV/cm": 13.9}}}}, "changes": {"from": "Hf0.5Zr0.5O2, stress-free", "the polar phase's mean static permittivity": {"r²SCAN+rVV10": 1.1, "r²SCAN": 0.8, "PBEsol": 1.3, "LDA": 2.5, "HSE06": 1.2, "methods_agree_on_the_sign": "yes"}, "the polar phase's e33, in C/m²": {"r²SCAN+rVV10": -0.22, "r²SCAN": -0.12, "PBEsol": -0.24, "LDA": -0.64, "HSE06": -0.07, "methods_agree_on_the_sign": "yes"}, "the polar phase's d33 with its plane clamped, in pm/V": {"r²SCAN+rVV10": -0.96, "r²SCAN": -0.65, "PBEsol": -1.08, "LDA": -2.57, "HSE06": -0.6, "methods_agree_on_the_sign": "yes"}, "the tetragonal phase's mean static permittivity": {"r²SCAN+rVV10": -30.1, "r²SCAN": -45.4, "PBEsol": -31.0, "LDA": -16.2, "HSE06": -32.6, "methods_agree_on_the_sign": "yes"}, "the monoclinic phase's mean static permittivity": {"r²SCAN+rVV10": -0.2, "r²SCAN": -0.1, "PBEsol": -0.1, "LDA": -0.2, "HSE06": 0.0, "methods_agree_on_the_sign": "too close to tell"}}, "r²SCAN+rVV10_structure_of_the_polar_phase": {"cell_A": [[10.484, 0.0, 0.0], [0.0, 10.072, 0.0], [0.0, 0.0, 10.126]], "fractional_positions": {"Ga": "0.0019 0.9974 0.9898; 0.4696 0.5021 0.4831", "Hf": "0.9813 0.9910 0.5035; 0.0207 0.7670 0.2474; 0.9900 0.4957 0.4989; 0.0122 0.2518 0.7563; 0.7368 0.7521 0.4967; 0.7427 0.2713 0.5253; 0.5121 0.7356 0.7315; 0.5178 0.7569 0.2456; 0.4770 0.4882 0.0057; 0.5051 0.2646 0.7445; 0.2787 0.9953 0.2476; 0.2369 0.7591 0.0026; 0.2336 0.7626 0.5014; 0.2311 0.2559 0.0029", "Zr": "0.0133 0.7594 0.7557; 0.9833 0.4903 0.0054; 0.0144 0.2537 0.2559; 0.7596 0.9850 0.7593; 0.7643 0.9818 0.2427; 0.7296 0.7394 0.9836; 0.7645 0.4902 0.2616; 0.7282 0.2710 0.0105; 0.4930 0.9828 0.9808; 0.4868 0.9918 0.5023; 0.2635 0.9913 0.7516; 0.2627 0.4950 0.7473; 0.2608 0.4936 0.2514; 0.2377 0.2588 0.5005", "Sc": "0.7820 0.4944 0.7466; 0.5087 0.2750 0.2620", "O": "0.8569 0.8478 0.8691; 0.8839 0.8567 0.6229; 0.8702 0.8492 0.3714; 0.9025 0.9022 0.1188; 0.9350 0.5938 0.8320; 0.8233 0.5902 0.5660; 0.9370 0.5912 0.3189; 0.8165 0.5894 0.0792; 0.8603 0.3516 0.8805; 0.8984 0.3601 0.6276; 0.8643 0.3554 0.3829; 0.8807 0.3506 0.1320; 0.9226 0.0916 0.8451; 0.8220 0.0989 0.5951; 0.9088 0.0995 0.3343; 0.6051 0.8690 0.8578; 0.6360 0.8827 0.6176; 0.6216 0.9018 0.3664; 0.6448 0.8885 0.1075; 0.6737 0.6394 0.8192; 0.5699 0.6423 0.5601; 0.6844 0.6635 0.3174; 0.5620 0.6561 0.0702; 0.5949 0.3635 0.8975; 0.6548 0.3712 0.6623; 0.6165 0.3848 0.3981; 0.6250 0.4025 0.1357; 0.6662 0.1104 0.9011; 0.5802 0.1515 0.5797; 0.6768 0.1532 0.1809; 0.3628 0.8584 0.8757; 0.3830 0.8556 0.6238; 0.3691 0.8566 0.3726; 0.3961 0.8586 0.1211; 0.4293 0.5856 0.8275; 0.3225 0.5983 0.5721; 0.4345 0.5914 0.3143; 0.3118 0.5891 0.0729; 0.3537 0.3526 0.8719; 0.3951 0.3667 0.6200; 0.3608 0.3665 0.3778; 0.3799 0.3520 0.1258; 0.4336 0.0901 0.8150; 0.3227 0.0951 0.5763; 0.4420 0.0984 0.3293; 0.3381 0.0970 0.0703; 0.1112 0.8950 0.8850; 0.1327 0.8946 0.6285; 0.1156 0.9008 0.3789; 0.1546 0.8855 0.1354; 0.1840 0.6633 0.8236; 0.0725 0.6577 0.5776; 0.1804 0.6622 0.3267; 0.0649 0.6621 0.0735; 0.1090 0.3897 0.8760; 0.1395 0.3898 0.6246; 0.1136 0.3916 0.3751; 0.1305 0.3888 0.1261; 0.1783 0.1546 0.8278; 0.0693 0.1539 0.5769; 0.1833 0.1569 0.3211; 0.0641 0.1481 0.0769"}}, "notes_on_the_results": {"doubts": ["In HSE06 the polar cell lies 26% of the way from the pure phase to the tetragonal phase, so its piezoelectric constants can be far from an undistorted one's.", "Of two searches for the stress-free polar phase, before any neutral vacancy was added, the less distorted cell was kept, which lay 21% of the way to another phase or variant. The other, at 27%, was 6 meV per formula unit lower in r²SCAN+rVV10."]}, "run_times": ["one phase's search with PET-MAD, and its r²SCAN+rVV10 relaxations in our DFT code, 6 runs (94 atoms): 581 to 4,317 s each on 8 vCPUs (AMD EPYC, Intel Xeon).", "r²SCAN+rVV10 relaxations and responses to fields and strains, for 3 phases, in our DFT code (94 atoms): 8,332 s on 16 vCPUs (Intel Xeon).", "the phases relaxed again in r²SCAN, in our DFT code, with steps from PET-MAD (94 atoms): 198 s on 8 vCPUs (Intel Xeon).", "r²SCAN relaxations and responses to fields and strains, for 3 phases, in our DFT code (94 atoms): 2,694 s on 16 vCPUs (Intel Xeon 6975P-C).", "the phases relaxed again in PBEsol, in our DFT code, with steps from PET-MAD (94 atoms): 213 s on 8 vCPUs (Intel Xeon).", "PBEsol relaxations and responses to fields and strains, for 3 phases, in our DFT code (94 atoms): 3,456 s on 16 vCPUs (Intel Xeon).", "the phases relaxed again in LDA, in our DFT code, with steps from PET-MAD (94 atoms): 153 s on 8 vCPUs (Intel Xeon).", "LDA relaxations and responses to fields and strains, for 3 phases, in our DFT code (94 atoms): 1,263 s on 16 vCPUs (AMD EPYC).", "HSE06 relaxations and responses to fields and strains, for 3 phases, in our DFT code (94 atoms): 22,156 s on 16 vCPUs (Intel Xeon 6975P-C)."]}